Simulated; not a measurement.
{"series": "The electrode's outermost Ti site at interface 1, in a stack of amorphous ZrO₂ between TiN(001) electrodes with 5.2 more O per nm², by what takes it", "what_changes": "what takes it", "about": "These values are gathered from the members' own records, and the series may have further members that aren't given here. A pair of members is compared in the methods that have both. The methods disagree on it if two put it in opposite orders, each by more than any stated margin, and it's otherwise too close to tell if one is within that margin. Signs are counted likewise. A percentage is null where the mean size is within the margin. Agreement between methods doesn't show that they're right.", "quantities": [{"quantity": "the formation energy at the electrode's Fermi level, with atoms from their elements, in eV", "methods_and_checks": ["Plane-wave PAW DFT, with waves that fade out about a cutoff of 510 eV and end at 561, a shifted 2×2×1 k-mesh and 0.2 eV of Gaussian smearing, extrapolated to none. The meta-GGA r²SCAN relaxed all the atoms, and so did the screened hybrid HSE06 for a defect that was put over 3.5 Å into the oxide. The other values, with the meta-GGA LAK's and the GGA PBEsol's, are single points on r²SCAN's structures. Each functional's last run had a search for lower electronic states, and a free spin unless a note says otherwise. A hybrid gives the oxide the widest gap of these, and is the least suited to the metal. Against 10 measured barriers for electrons, in stacks with stoichiometric interfaces, HSE06 was 1.34 eV off on average (42% of their size), mostly too low. That failed our check, as it did no better between like cases than predicting no change. Against 8 measured barriers for electrons, in stacks with oxidised interfaces, HSE06 was 0.80 eV off on average (25% of their size), mostly too low. That failed our check, as it did no better between like cases than predicting no change. A defect's shift of the barrier had the measured sign in 9 of 9 cases in HSE06, as a median over sites, though 7 of those medians were under 0.1 eV. No formation energy or size of a shift was checked. The cell is neutral, so any charge on the defect comes from the electrodes, whose Fermi level sets it. Every value is for this cell's 8.6 × 10¹³ defects per cm², with no correction to a lone defect. Inside the oxide that density favours smaller charges, lowers a positive defect's levels and raises a negative one's. No value has vibrations or temperature. The site lies in the electrode's outer plane at interface 1, where Ti126 had five N and one O."], "members": [{"member": "Al", "note": "The barrier's shift is this form's, and not the defect's in general. In r²SCAN another form is 0.03 eV higher, and at this cell's density shifts it by −0.14 eV instead of +0.04.", "HSE06": 1.58, "LAK": 1.56, "r²SCAN": 1.56, "PBEsol": 1.65}, {"member": "a vacancy", "note": "In r²SCAN Ti109 has left its site, in the electrode's outer plane at interface 1, for a place 1.9 Å away and 0.7 Å from the electrode's outer plane at interface 1. So the values are of the defect together with that rearrangement. In r²SCAN the bonding also changed over 5 Å from the defect (Zr140–O268), which is particular to this model, and the bands' shifts include that dipole. The barrier's shift is this form's, and not the defect's in general. In r²SCAN another form, in which no atom has left its site, is 1.17 eV higher, and at this cell's density shifts it by +0.19 eV instead of +0.02.", "HSE06": 4.35, "LAK": 3.9, "r²SCAN": 4.59, "PBEsol": 5.16}], "agreement": {"margin": 0.05, "all methods": {"on_each_member's_sign": {"agree": 2, "disagree": 0}, "on_each_pair's_order": {"agree": 1, "disagree": 0}}, "LAK against HSE06": {"on_each_member's_sign": {"agree": 2, "disagree": 0}, "on_each_pair's_order": {"agree": 1, "disagree": 0}, "mean_difference": -0.235, "mean_absolute_difference_as_percent_of_the_mean_size": 7.9, "mean_absolute_difference_in_changes_between_members_as_percent_of_their_mean_size": 15.5}, "r²SCAN against HSE06": {"on_each_member's_sign": {"agree": 2, "disagree": 0}, "on_each_pair's_order": {"agree": 1, "disagree": 0}, "mean_difference": 0.11, "mean_absolute_difference_as_percent_of_the_mean_size": 4.4, "mean_absolute_difference_in_changes_between_members_as_percent_of_their_mean_size": 9.4}, "PBEsol against HSE06": {"on_each_member's_sign": {"agree": 2, "disagree": 0}, "on_each_pair's_order": {"agree": 1, "disagree": 0}, "mean_difference": 0.44, "mean_absolute_difference_as_percent_of_the_mean_size": 14.8, "mean_absolute_difference_in_changes_between_members_as_percent_of_their_mean_size": 26.7}}}, {"quantity": "the shift of the electron barrier at the nearer interface, in eV", "methods_and_checks": ["Plane-wave PAW DFT, with waves that fade out about a cutoff of 510 eV and end at 561, a shifted 2×2×1 k-mesh and 0.2 eV of Gaussian smearing, extrapolated to none. The meta-GGA r²SCAN relaxed all the atoms, and so did the screened hybrid HSE06 for a defect that was put over 3.5 Å into the oxide. The other values, with the meta-GGA LAK's and the GGA PBEsol's, are single points on r²SCAN's structures. Each functional's last run had a search for lower electronic states, and a free spin unless a note says otherwise. A hybrid gives the oxide the widest gap of these, and is the least suited to the metal. Against 10 measured barriers for electrons, in stacks with stoichiometric interfaces, HSE06 was 1.34 eV off on average (42% of their size), mostly too low. That failed our check, as it did no better between like cases than predicting no change. Against 8 measured barriers for electrons, in stacks with oxidised interfaces, HSE06 was 0.80 eV off on average (25% of their size), mostly too low. That failed our check, as it did no better between like cases than predicting no change. A defect's shift of the barrier had the measured sign in 9 of 9 cases in HSE06, as a median over sites, though 7 of those medians were under 0.1 eV. No formation energy or size of a shift was checked. The cell is neutral, so any charge on the defect comes from the electrodes, whose Fermi level sets it. Every value is for this cell's 8.6 × 10¹³ defects per cm², with no correction to a lone defect. Inside the oxide that density favours smaller charges, lowers a positive defect's levels and raises a negative one's. No value has vibrations or temperature. The site lies in the electrode's outer plane at interface 1, where Ti126 had five N and one O."], "members": [{"member": "Al", "note": "The barrier's shift is this form's, and not the defect's in general. In r²SCAN another form is 0.03 eV higher, and at this cell's density shifts it by −0.14 eV instead of +0.04.", "HSE06": 0.04, "LAK": 0.04, "r²SCAN": 0.04, "PBEsol": 0.04}, {"member": "a vacancy", "note": "In r²SCAN Ti109 has left its site, in the electrode's outer plane at interface 1, for a place 1.9 Å away and 0.7 Å from the electrode's outer plane at interface 1. So the values are of the defect together with that rearrangement. In r²SCAN the bonding also changed over 5 Å from the defect (Zr140–O268), which is particular to this model, and the bands' shifts include that dipole. The barrier's shift is this form's, and not the defect's in general. In r²SCAN another form, in which no atom has left its site, is 1.17 eV higher, and at this cell's density shifts it by +0.19 eV instead of +0.02.", "HSE06": 0.0, "LAK": 0.01, "r²SCAN": 0.02, "PBEsol": 0.02}], "agreement": {"margin": 0.02, "all methods": {"on_each_member's_sign": {"agree": 1, "disagree": 0, "too_close_to_tell": 1}, "on_each_pair's_order": {"agree": 0, "disagree": 0, "too_close_to_tell": 1}}, "LAK against HSE06": {"on_each_member's_sign": {"agree": 1, "disagree": 0, "too_close_to_tell": 1}, "on_each_pair's_order": {"agree": 1, "disagree": 0}, "mean_difference": 0.005, "mean_absolute_difference_as_percent_of_the_mean_size": null, "mean_absolute_difference_in_changes_between_members_as_percent_of_their_mean_size": 25.0}, "r²SCAN against HSE06": {"on_each_member's_sign": {"agree": 1, "disagree": 0, "too_close_to_tell": 1}, "on_each_pair's_order": {"agree": 0, "disagree": 0, "too_close_to_tell": 1}, "mean_difference": 0.01, "mean_absolute_difference_as_percent_of_the_mean_size": null, "mean_absolute_difference_in_changes_between_members_as_percent_of_their_mean_size": 50.0}, "PBEsol against HSE06": {"on_each_member's_sign": {"agree": 1, "disagree": 0, "too_close_to_tell": 1}, "on_each_pair's_order": {"agree": 0, "disagree": 0, "too_close_to_tell": 1}, "mean_difference": 0.01, "mean_absolute_difference_as_percent_of_the_mean_size": null, "mean_absolute_difference_in_changes_between_members_as_percent_of_their_mean_size": 50.0}}}]}